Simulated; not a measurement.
{"formula": "Cu2ZnSiSe4", "space_group": "Pmn2_1", "property": "point defect", "of": {"defect": "Al on Zn's site"}, "method": {"name": "DD-RSH-CAM supercell at one k-point, with the atoms relaxed from where r²SCAN left them after a search in PBEsol, and corrected for its size, with r²SCAN's changes of energy in a larger supercell of 160 atoms", "program": "VASP 6.6.1, with our DFT code for the band gap and the permittivities, and pydefect 0.10.1 for the correction", "known_error": "Seventeen donors' levels were 0.19 eV from measured ones on average, but the six deeper than 0.1 eV were 0.4 off and the worst 1.7; those tests had no larger supercell and no relaxation in the hybrid."}, "notes": ["Charges from +1 to −1 were calculated, in a supercell of 64 atoms whose images lie 12.1 Å apart. There, at one mean-value k-point, away from Γ, VASP relaxed eleven defect structures with PBEsol, and then, with r²SCAN, the best at each charge that the defect held. A relaxation stops, often at its first step in the second functional, once it is predicted to gain under 4 meV more in the first or 8 meV in the second, and that gain is counted. One that runs out of steps may have up to 50 meV left. The size correction (after Kumagai and Oba) uses a static permittivity of 9.5 to 10.4 by axis.", "The remaining notes are on the crystal's structure and ground state.", "r²SCAN puts Cu's and Ag's filled d levels too high, so such a compound's gap is typically 0.6 to 1.1 eV too narrow, and can close."], "caution": "Some of these results are doubtful; see the notes after them.", "structure": {"cell": {"a": 7.738, "b": 6.772, "c": 6.452}, "sites": [["Cu", "4b", 0.2478, 0.1732, 0], ["Zn", "2a", 0, 0.3484, 0.4898], ["Si", "2a", 0, 0.6687, 0.9899], ["Se", "2a", 0, 0.3493, 0.8726], ["Se", "2a", 0, 0.6813, 0.3471], ["Se", "4b", 0.2399, 0.8369, 0.8703]], "relaxed_in": "r²SCAN", "starting_structure": "a calculated one from the Materials Project"}, "values": {"stable_charges": null, "transition_levels": null}, "ground_state": {"method": "r²SCAN", "program": "our DFT code", "energy_above_hull_meV_per_atom": 4, "magnetic_order": "none"}, "notes_on_the_results": {"notes": ["VASP then relaxed the perfect cell and three of the defect's structures in DD-RSH-CAM, on the same lattice. The perfect cell's atoms moved by up to 0.05 Å, which gained 0.38 eV, and the defect's structures were given the same moves beforehand. The valence-band top is the perfect cell's highest level, moved by r²SCAN's step from its k-point to the true top. The gap of 2.39 eV is DD-RSH-CAM's by our DFT code on r²SCAN's structure, plus the 0.17 eV by which relaxing widened it at the cell's k-point. DD-RSH-CAM's share of exact exchange falls from 100% at short range to 12% at long range, which is the inverse of the crystal's electronic permittivity, and is half way between at 0.4 Å. In our tests DD-RSH-CAM gives Cu₂O its measured gap, but makes those of CuCl, CuBr and CuI 0.5 to 0.8 eV too wide.", "With r²SCAN, VASP also relaxed the states that are stable or nearly so in a larger supercell, of 160 atoms whose images lie 15.5 Å apart, and corrected them likewise. That changed their energies by 0.00 eV at +1 and +0.14 eV at 0. DD-RSH-CAM wasn't run in that cell, and its energies at those charges are given the same changes.", "Its levels in DD-RSH-CAM aren't settled, since at a charge of 0 a carrier has a wide orbital, which in so small a cell gains up to 0.2 eV too much by exchange with itself.", "Counting from the valence-band top, the study from r²SCAN's energies, in HSE06's gap of 1.7 eV, has (+1/0) shallow, about 0.021 eV from the conduction-band bottom by a hydrogen-like model.", "These further numbers aren't settled. By DD-RSH-CAM's own states, at +1, 0 and −1, (+1/0) lies 0.19 eV below the conduction-band bottom. The energy of so spread an electron depends on the cell. At its one k-point, the perfect crystal's lowest empty level lies 0.46 eV above the conduction-band bottom, and the electron gains up to 0.21 eV by exchange with itself.", "Another form of this crystal is 4 meV per atom lower, so this one may be unstable to a distortion that this supercell can't hold."]}, "run_times": {"this_property": ["Our DFT code, r²SCAN DFPT permittivity and Born charges with their ground state (16 atoms, 72 k-points, further k-points of its own for the field's response): 8 s on one H100 GPU.", "Our DFT code, RPA@r²SCAN dielectric matrix at one q-point with its ground state (16 atoms, 2 k-points, 1,410 empty bands, 150 eV screening cutoff): 47 s on 16 vCPUs (AMD EPYC).", "Our DFT code, DD-RSH-CAM single point (16 atoms, 54 k-points): 4.4 min on 16 vCPUs (AMD EPYC).", "Our DFT code, DD-RSH-CAM's screened stand-in single point with band energies (16 atoms, 54 k-points, bands at 3 k-points): 5.9 min on 16 vCPUs (AMD EPYC).", "Our DFT code, r²SCAN single point (16 atoms, 36 k-points): 20 s on 4 vCPUs (AMD EPYC).", "Our DFT code, HSE06 single point with band energies (16 atoms, 54 k-points, bands at 3 k-points): 4.3 min on 16 vCPUs (AMD EPYC).", "Our DFT code, r²SCAN single point with band energies (16 atoms, 54 k-points, bands at 4 k-points): 31 s on 4 vCPUs (Intel Xeon).", "Our DFT code, r²SCAN DFPT Γ-point phonons, permittivity and Born charges with their ground state (16 atoms, 72 k-points, further k-points of its own for the field's response): 24 min on 4 vCPUs (Intel Xeon Platinum 8259CL).", "pydefect, finite-size charge corrections, 14 runs: 2 to 3 s each on 4 vCPUs, summing to 30 s.", "Its runs, timed or not, include those on the perfect crystal, and the semilocal search for the defect's structures."]}}